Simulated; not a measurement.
{"formula": "Zn7Al6", "space_group": "R-3m", "property": "electric field gradients and quadrupole couplings", "method": {"name": "r²SCAN", "program": "dft", "known_error": "In our tests on 74 crystals, 83 quadrupole couplings of various elements lay typically 10% from the measured ones, and within 25% four times in five, though small ones can be far off."}, "notes": ["The gradients are for atoms at rest. Vzz is the tensor's principal value of largest size. A coupling is the size of eQVzz/h, for the isotope's tabulated quadrupole moment Q (Stone, IAEA, INDC(NDS)-0833, 2021). A site's number counts its element's sites in the structure's order."], "caution": "Some of these results are doubtful; see the notes after them.", "values": {"sites": {"Zn1": {"Vzz_1e21_V_per_m2": -1.39, "asymmetry": 0.0, "isotope": "67Zn", "quadrupole_coupling_size_MHz": 4.1, "highest_NQR_line_MHz": 1.23}, "Zn2": {"Vzz_1e21_V_per_m2": -2.11, "asymmetry": 0.86, "isotope": "67Zn", "quadrupole_coupling_size_MHz": 6.23, "highest_NQR_line_MHz": 1.69}, "Al1": {"Vzz_1e21_V_per_m2": 0.65, "asymmetry": 0.0, "Vzz_axis": "along c", "isotope": "27Al", "quadrupole_coupling_size_MHz": 2.31, "highest_NQR_line_MHz": 0.692}, "Al2": {"Vzz_1e21_V_per_m2": 0.5, "asymmetry": 0.0, "Vzz_axis": "along c (towards a neighbouring Al)", "isotope": "27Al", "quadrupole_coupling_size_MHz": 1.79, "highest_NQR_line_MHz": 0.537}, "Al3": {"Vzz_1e21_V_per_m2": -1.52, "asymmetry": 0.0, "Vzz_axis": "along c (towards a neighbouring Al)", "isotope": "27Al", "quadrupole_coupling_size_MHz": 5.4, "highest_NQR_line_MHz": 1.62}}}, "structure": {"cell": {"a": 4.992, "c": 27.823}, "sites": [["Zn", "3a", 0, 0, 0], ["Zn", "18h", 0.1655, 0.8345, 0.7451], ["Al", "6c", 0, 0, 0.1657], ["Al", "6c", 0, 0, 0.3472], ["Al", "6c", 0, 0, 0.4536]], "relaxed_in": "r²SCAN", "starting_structure": "a calculated one from the Alexandria database"}, "ground_state": {"method": "r²SCAN", "program": "dft", "energy_above_hull_meV_per_atom": 88, "magnetic_order": "none"}, "notes_on_the_results": {"notes": ["By Löwdin's projections, Al1's p orbital along the axis of Vzz holds 0.93 electrons, and the two across it 0.73 each on average; Al2's p orbital along the axis of Vzz holds 0.87 electrons, and the two across it 0.90 each on average; Al3's p orbital along the axis of Vzz holds 0.86 electrons, and the two across it 0.89 each on average. These counts move charge from anions to cations, so they compare only between sites with like neighbours, and to about 0.03 electron. In our tests such counts followed large changes of a gradient, but not always those of about 10%.", "At Zn1 and Zn2, a coarser mesh of k-points may change the gradient by up to a quarter, or by 0.04 × 10²¹ V/m² where it is small.", "Where the asymmetry is near 1, Vzz's sign and axis say little."]}, "run_times": {"this_property": ["r²SCAN single point with electric field gradients (13 atoms, 1,323 k-points): 10 s on 16 vCPUs (AMD EPYC).", "r²SCAN single point with electric field gradients (13 atoms, 500 k-points): 17 s on 4 vCPUs (AMD EPYC).", "r²SCAN single point (13 atoms, 500 k-points): 23 s on 4 vCPUs (AMD EPYC).", "Together these used 5.3 vCPU-minutes."]}}